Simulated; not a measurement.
{"material": "P6₃/mmc TiSe(10-10) on P2₁/c CaTiSiO₅(100)", "family": "metals on semiconductors and insulators", "design": {"substrate": "CaTiSiO5", "film": "TiSe", "fit": 1}, "method": "One abrupt interface between two stoichiometric slabs in vacuum, at 0 K, with the film strained to the substrate. Indices are on the axes of each space group's standard setting. Each crystal was relaxed beforehand in r²SCAN+rVV10 in VASP. The learned potential PET-MAD ranked its faces and endings, and with D3 chose the arrangement, and but for magnetic metals and some other magnets set the film's thinning and inner displacements and each slab's far face, which DFT holds as they are. r²SCAN+rVV10 in our DFT code (PAW, 480 eV, dipole correction) relaxed up to 6 Å on each side of the interface, and the same atoms of each slab alone, for up to three pairs of endings. The values are those of the pair with the highest work of separation less the cost of its two cuts, which is the potential's less what the bare slabs gain in DFT. Band edges are those of the unstrained bulk crystals in HSE06, plus any spin–orbit shift from r²SCAN in VASP, lined up by the atoms' potentials in each slab's middle, and followed to the interface along any field there.", "check_against_measurements": {"summary": "The barriers were compared with published measurements on 249 pairs, whatever face was measured and with a pair's two barriers related by its measured gap, and were 0.45 eV off for electrons and 0.53 for holes (root mean square), with the largest misses on wide gaps. Their differences between two substrates under one metal beat predicting none, though for electrons only narrowly without the gaps of over 5 eV, but those between two metals on one substrate didn't: they were 0.44 eV off against 0.38, though 70% of those measured at 0.2 eV or more had the right sign. The works were compared with those of 62 pairs, mostly from liquid drops on ceramics or glass and then raised by 28% (the median by which the solid metals' calculated surface energies exceed their liquids' measured surface tensions), and were 0.76 J/m² too high on average, most of all on nitrides, SiC and diamond, and their differences were worse than predicting none (1.04 against 0.54 J/m²). The dipole is unchecked. Where two metals' barriers were calculated to differ by 0.65 eV or more, the measured difference was typically a third of that, so a ranking of metals is the calculation's, and may not hold in real contacts. The 25 electron barriers that were calculated at 0.6 eV or less, with 1.5 eV or more for holes, were 0.5 eV too low on average. About a fifth of the library was added after this comparison: most of its magnets, ordered alloys and semimetals, every crystal of over 24 atoms, and those with Pr, Nd or a noble gas. Eleven electron barriers with those metals, seven of them Cr's, were then 0.77 eV off, or 0.43 without Cr on BN, which was 2.2 eV too low. Three more were stopped unfinished.", "properties": {"electron barrier": {"bar": "missed, with an error in a change of substrate of 0.63 eV, against a bar of 0.40 and 1.31 for predicting no change", "least_change_taken_as_resolved": "0.65 eV"}, "hole barrier": {"bar": "missed, with an error in a change of substrate of 0.80 eV, against a bar of 0.40 and 1.71 for predicting no change", "least_change_taken_as_resolved": "0.8 eV"}}, "failed": {"a barrier's change between two metals on one substrate": "an error of 0.44 eV, against a bar of 0.40 and 0.38 for predicting no change", "work of separation": "an error in a change of 1.04 J/m², against a bar of 0.45 and 0.54 for predicting no change"}}, "known_limit": "Against measurements of liquid metals on crystals with a gap, this method's works of separation did worse than predicting no change. They are those of ideal, clean faces, and can be many times the measured ones, above all on diamond, SiC and nitrides.", "warnings": ["Only those faces of CaTiSiO₅ that have small cells were tried, so it may have one of lower energy.", "Nothing tests how far the two crystals would react in time, or whether this interface could be grown. Other faces, endings or oxygen contents can give very different values."], "caution": "Some of these results are doubtful; see the notes after them.", "substrate": {"formula": "CaTiSiO5", "space_group": "P2_1/c", "lattice_lengths_A": [6.542, 8.702, 7.012], "face": "(100)", "cells_in_the_ending": 1, "outer_planes_before_relaxing": "O₂, O₂ at 0.5 Å, Ca₂Ti₂Si₂O₂ at 1.1 Å, O₂ at 1.7 Å", "on_the_relaxed_bare_face": "each element's outermost atom lies at a depth of 0.0 Å for O, 0.7 Å for Ca, 1.0 Å for Si and 1.0 Å for Ti", "hse06_gap_eV": 4.74, "r2scan_rvv10_gap_without_spin_orbit_coupling_eV": 3.5, "spin_orbit_coupling_included": false, "bare_ionisation_energy_eV": 8.2, "bare_electron_affinity_eV": 3.46}, "film": {"formula": "TiSe", "space_group": "P6_3/mmc", "lattice_lengths_A": [3.415, 3.415, 6.753], "face": "(10-10)", "cells_in_the_ending": 1, "outer_planes_before_relaxing": "Se, Ti₂ at 1.0 Å, Se at 2.0 Å, Se at 3.0 Å", "on_the_relaxed_bare_face": "each element's outermost atom lies at a depth of 0.0 Å for Se and 1.2 Å for Ti", "note": "The lattice lengths are the unstrained crystal's, and the bare levels the strained film's.", "bare_work_function_eV": 4.01}, "fit": "5 cells of TiSe(10-10) on 2 of CaTiSiO₅(100), with [0001] along [001], in 122.0 Å² and 336 atoms; the film is strained by +3.8% and +1.9% in the plane and −2.1% along its normal", "values": {"electron_barrier_eV": 0.4, "hole_barrier_eV": 4.34, "work_of_separation_J_per_m2": 0.65, "shortest_distance_across_A": 1.94, "interface_dipole_eV": 0.15}, "standard_errors": {"electron_barrier_eV": 0.2, "hole_barrier_eV": 0.2, "interface_dipole_eV": 0.2}, "definitions": {"electron_barrier_eV": "The substrate's conduction edge less the Fermi level.", "hole_barrier_eV": "The Fermi level less the substrate's valence edge.", "work_of_separation_J_per_m2": "The energy to part the interface into two relaxed slabs, with the film still strained.", "shortest_distance_across_A": "The shortest distance between an atom of the substrate and one of the film.", "interface_dipole_eV": "How far joining raises the film's levels against the substrate's, from where a common vacuum level puts them.", "standard_errors": "Rough allowances for tied endings, a field in a slab, charge in r²SCAN's bands or a semimetal's gap on the k-mesh. They aren't statistical, and leave out the method's own error."}, "search": ["the learned potential PET-MAD, with D3's dispersion, relaxed 32 placings of 2 pairs of endings, and has a work of separation of 0.77 J/m² for this one", "CaTiSiO₅ ends, before relaxing and in one cell of its face, in O₂, O₂ at 0.5 Å, Ca₂Ti₂Si₂O₂ at 1.1 Å, O₂ at 1.7 Å", "TiSe ends, before relaxing and in one cell of its face, in Se, Ti₂ at 1.0 Å, Se at 2.0 Å, Se at 3.0 Å"], "other_endings": ["in the same DFT with CaTiSiO₅ ending in another arrangement of the same planes, which ranks 0.00 J/m² behind: electron barrier 0.40 eV, hole barrier 4.33 eV, dipole +0.15 eV and work of separation 0.65 J/m², with a bare ionisation energy of 8.19 eV for CaTiSiO₅ and Ti–O nearest across (its joined cell's furthest atom, of O, moved 1.17 Å; less sure, for charge in r²SCAN's own bands)", "another pair of endings ties with the first, in this ranking or in the potential's alone, so its values could have come first"], "bonding": "shortest distance across 1.94 Å (Ti–O, the film's atom first); contacts within 1.17 times their covalent radii and 0.7 Å of both atoms' shortest: Ti–O 3.3 per nm² at 1.94–2.04 Å, Se–Ti 1.6 per nm² at 2.72–2.89 Å, Se–Ca 3.3 per nm² at 2.85–3.31 Å, Ti–Ca 1.6 per nm² at 3.81–3.83 Å", "structure": {"cell_A": [[7.012, 0.0, 0.0], [0.0, 17.403, 0.0], [0.0, 0.0, 50.4]], "symbols": "O O O O Si Si Ti Ti Ca Ca O O O O O O O O O O O O Ca Ca Ti Ti Si Si O O O O O O O O Si Si Ti Ti Ca Ca O O O O O O O O O O O O Ca Ca Ti Ti Si Si O O O O O O O O Si Si Ti Ti Ca Ca O O O O O O O O O O O O Ca Ca Ti Ti Si Si O O O O O O O O Si Si Ti Ti Ca Ca O O O O O O O O O O O O Ca Ca Ti Ti Si Si O O O O O O O O Si Si Ti Ti Ca Ca O O O O O O O O O O O O Ca Ca Ti Ti Si Si O O O O O O O O Si Si Ti Ti Ca Ca O O O O O O O O O O O O Ca Ca Ti Ti Si Si O O O O O O O O Si Si Ti Ti Ca Ca O O O O O O O O O O O O Ca Ca Ti Ti Si Si O O O O O O O O Si Si Ti Ti Ca Ca O O O O O O O O O O O O Ca Ca Ti Ti Si Si O O O O Se Ti Ti Se Se Ti Ti Se Se Ti Ti Se Se Ti Ti Se Se Ti Ti Se Se Ti Ti Se Se Ti Ti Se Se Ti Ti Se Se Ti Ti Se Se Ti Ti Se Se Ti Ti Se Se Ti Ti Se Se Ti Ti Se Se Ti Ti Se Se Ti Ti Se Se Ti Ti Se Se Ti Ti Se Se Ti Ti Se Se Ti Ti Se Se Ti Ti Se", "substrate_atoms": 256, "positions_from_the_learned_potential_A": [[5.9, 5.91, 7.65], [2.4, 7.14, 7.65], [4.57, 0.25, 8.09], [1.06, 4.1, 8.09], [6.73, 4.93, 8.6], [3.23, 8.12, 8.6], [1.51, 2.36, 8.71], [5.02, 1.99, 8.71], [3.51, 5.18, 8.37], [7.01, 7.87, 8.37], [6.87, 1.62, 8.19], [3.36, 2.73, 8.19], [2.15, 0.52, 9.2], [5.65, 3.83, 9.2], [0.36, 5.93, 9.76], [3.87, 7.13, 9.76], [1.32, 2.75, 10.5], [4.83, 1.6, 10.5], [6.68, 8.39, 10.92], [3.18, 4.66, 10.92], [1.95, 7.14, 11.63], [5.45, 5.91, 11.63], [5.48, 3.68, 11.6], [1.98, 0.67, 11.6], [0.22, 6.54, 11.55], [3.73, 6.51, 11.55], [1.99, 3.8, 11.61], [5.49, 0.56, 11.61], [4.27, 8.37, 12.21], [0.76, 4.68, 12.21], [2.6, 2.75, 12.69], [6.11, 1.6, 12.69], [3.49, 5.95, 13.47], [6.99, 7.1, 13.47], [1.84, 0.33, 13.96], [5.34, 4.02, 13.96], [4.14, 4.95, 14.58], [0.64, 8.11, 14.58], [5.89, 2.17, 14.58], [2.38, 2.18, 14.58], [0.62, 5.05, 14.58], [4.13, 8.0, 14.58], [4.14, 1.56, 14.59], [0.63, 2.79, 14.59], [6.45, 0.33, 15.2], [2.94, 4.02, 15.2], [4.8, 5.95, 15.68], [1.3, 7.1, 15.68], [5.68, 2.75, 16.47], [2.17, 1.6, 16.47], [4.03, 8.37, 16.96], [0.53, 4.68, 16.96], [6.34, 7.15, 17.57], [2.84, 5.91, 17.57], [2.85, 3.65, 17.58], [6.36, 0.7, 17.58], [4.6, 6.53, 17.58], [1.09, 6.52, 17.58], [6.34, 3.76, 17.58], [2.83, 0.59, 17.58], [1.64, 8.37, 18.2], [5.14, 4.68, 18.2], [6.99, 2.75, 18.69], [3.49, 1.6, 18.69], [0.87, 5.95, 19.46], [4.37, 7.1, 19.46], [6.23, 0.33, 19.95], [2.72, 4.02, 19.95], [1.52, 4.95, 20.57], [5.03, 8.11, 20.57], [3.27, 2.17, 20.58], [6.77, 2.18, 20.58], [5.01, 5.05, 20.58], [1.51, 8.0, 20.58], [1.52, 1.56, 20.58], [5.02, 2.79, 20.58], [3.83, 0.33, 21.19], [0.32, 4.02, 21.19], [2.18, 5.95, 21.68], [5.69, 7.1, 21.68], [3.06, 2.75, 22.47], [6.57, 1.6, 22.47], [1.41, 8.37, 22.95], [4.92, 4.68, 22.95], [3.72, 7.15, 23.57], [0.22, 5.91, 23.57], [0.23, 3.65, 23.57], [3.74, 0.7, 23.57], [1.98, 6.53, 23.57], [5.48, 6.52, 23.57], [3.72, 3.76, 23.57], [0.21, 0.59, 23.57], [6.03, 8.37, 24.19], [2.52, 4.68, 24.19], [4.37, 2.75, 24.68], [0.87, 1.6, 24.68], [5.25, 5.98, 25.48], [1.73, 7.14, 25.47], [3.6, 0.3, 26.09], [0.07, 3.99, 25.95], [5.87, 4.92, 26.51], [2.4, 8.07, 26.63], [0.63, 2.13, 26.57], [4.14, 2.23, 26.56], [2.26, 5.0, 26.53], [6.03, 8.01, 26.45], [5.9, 1.59, 26.56], [2.39, 2.78, 26.57], [1.15, 0.3, 27.23], [4.66, 4.09, 27.2], [6.64, 5.9, 27.61], [2.84, 6.89, 27.7], [0.51, 2.68, 28.49], [4.08, 1.81, 28.48], [5.72, 8.2, 28.73], [2.19, 4.65, 29.31], [0.88, 7.07, 29.97], [4.51, 6.08, 29.82], [4.48, 3.74, 29.62], [0.93, 0.68, 29.68], [6.3, 6.39, 29.35], [2.75, 6.63, 29.58], [0.92, 3.68, 29.72], [4.53, 0.68, 29.55], [3.14, 8.52, 29.65], [6.63, 4.61, 30.05], [1.15, 2.63, 30.95], [5.03, 1.53, 30.86], [5.9, 14.61, 7.65], [2.4, 15.84, 7.65], [4.57, 8.95, 8.09], [1.06, 12.8, 8.09], [6.73, 13.64, 8.6], [3.23, 16.82, 8.6], [1.51, 11.07, 8.71], [5.02, 10.69, 8.71], [3.51, 13.88, 8.37], [7.01, 16.58, 8.37], [6.87, 10.32, 8.19], [3.36, 11.44, 8.19], [2.15, 9.22, 9.2], [5.65, 12.54, 9.2], [0.36, 14.63, 9.76], [3.87, 15.83, 9.76], [1.32, 11.46, 10.5], [4.83, 10.3, 10.5], [6.68, 17.09, 10.92], [3.18, 13.36, 10.92], [1.95, 15.84, 11.63], [5.45, 14.61, 11.63], [5.48, 12.38, 11.6], [1.98, 9.37, 11.6], [0.22, 15.24, 11.55], [3.73, 15.21, 11.55], [1.99, 12.5, 11.61], [5.49, 9.26, 11.61], [4.27, 17.08, 12.21], [0.76, 13.38, 12.21], [2.6, 11.45, 12.69], [6.11, 10.3, 12.69], [3.49, 14.66, 13.47], [6.99, 15.8, 13.47], [1.84, 9.04, 13.96], [5.34, 12.72, 13.96], [4.14, 13.65, 14.58], [0.64, 16.81, 14.58], [5.89, 10.87, 14.58], [2.38, 10.88, 14.58], [0.62, 13.76, 14.58], [4.13, 16.7, 14.58], [4.14, 10.26, 14.59], [0.63, 11.5, 14.59], [6.45, 9.03, 15.2], [2.94, 12.72, 15.2], [4.8, 14.65, 15.68], [1.3, 15.8, 15.68], [5.68, 11.45, 16.47], [2.17, 10.3, 16.47], [4.03, 17.07, 16.96], [0.53, 13.38, 16.96], [6.34, 15.85, 17.57], [2.84, 14.61, 17.57], [2.85, 12.35, 17.58], [6.36, 9.41, 17.58], [4.6, 15.23, 17.58], [1.09, 15.22, 17.58], [6.34, 12.46, 17.58], [2.83, 9.3, 17.58], [1.64, 17.07, 18.2], [5.14, 13.39, 18.2], [6.99, 11.45, 18.69], [3.49, 10.3, 18.69], [0.87, 14.66, 19.46], [4.37, 15.8, 19.46], [6.23, 9.04, 19.95], [2.72, 12.72, 19.95], [1.52, 13.65, 20.57], [5.03, 16.81, 20.57], [3.27, 10.87, 20.58], [6.77, 10.88, 20.58], [5.01, 13.76, 20.58], [1.51, 16.7, 20.58], [1.52, 10.26, 20.58], [5.02, 11.5, 20.58], [3.83, 9.03, 21.19], [0.32, 12.72, 21.19], [2.18, 14.65, 21.68], [5.69, 15.8, 21.68], [3.06, 11.45, 22.47], [6.57, 10.3, 22.47], [1.41, 17.07, 22.95], [4.92, 13.38, 22.95], [3.72, 15.85, 23.57], [0.22, 14.61, 23.57], [0.23, 12.35, 23.57], [3.74, 9.41, 23.57], [1.98, 15.23, 23.57], [5.48, 15.22, 23.57], [3.72, 12.46, 23.57], [0.21, 9.3, 23.57], [6.03, 17.07, 24.19], [2.52, 13.39, 24.19], [4.37, 11.45, 24.68], [0.87, 10.3, 24.68], [5.21, 14.64, 25.46], [1.7, 15.81, 25.45], [3.67, 8.99, 26.19], [0.15, 12.73, 26.06], [5.9, 13.66, 26.53], [2.33, 16.79, 26.57], [0.72, 10.82, 26.6], [4.25, 10.9, 26.63], [2.39, 13.7, 26.5], [5.86, 16.78, 26.46], [5.97, 10.28, 26.55], [2.48, 11.44, 26.67], [1.2, 9.0, 27.26], [4.72, 12.79, 27.24], [6.56, 14.82, 27.54], [2.83, 15.65, 27.66], [0.59, 11.29, 28.59], [4.4, 10.53, 28.69], [5.77, 17.15, 29.02], [2.14, 13.41, 29.14], [0.89, 15.78, 30.02], [4.5, 14.89, 29.71], [4.33, 12.55, 29.68], [0.88, 9.35, 29.77], [6.28, 15.21, 29.32], [2.72, 15.36, 29.51], [0.85, 12.51, 29.63], [4.64, 9.15, 29.54], [3.17, 17.2, 29.71], [6.5, 13.39, 29.75], [0.94, 11.9, 31.12], [5.46, 9.21, 30.97], [6.63, 9.02, 42.75], [5.08, 10.76, 41.52], [1.16, 10.76, 41.52], [3.12, 12.5, 41.04], [6.63, 10.76, 39.65], [4.84, 12.5, 38.91], [1.41, 12.5, 38.91], [3.13, 10.76, 37.96], [6.55, 9.03, 36.9], [4.87, 10.99, 35.98], [1.38, 10.54, 35.91], [2.89, 12.49, 35.13], [6.58, 10.73, 33.91], [4.91, 8.94, 32.86], [1.57, 9.13, 33.5], [3.27, 10.74, 32.1], [6.63, 12.5, 42.75], [5.08, 14.24, 41.52], [1.16, 14.24, 41.52], [3.12, 15.98, 41.04], [6.63, 14.24, 39.65], [4.84, 15.98, 38.91], [1.41, 15.98, 38.91], [3.13, 14.24, 37.96], [6.73, 12.48, 36.9], [4.87, 14.04, 35.96], [1.29, 14.35, 36.01], [3.16, 15.95, 35.28], [6.53, 14.17, 33.85], [4.69, 12.47, 33.48], [1.42, 12.29, 32.95], [3.07, 14.26, 32.19], [6.63, 15.98, 42.75], [5.08, 0.32, 41.52], [1.16, 0.32, 41.52], [3.12, 2.06, 41.04], [6.63, 0.31, 39.65], [4.84, 2.05, 38.91], [1.41, 2.05, 38.91], [3.13, 0.31, 37.96], [6.55, 15.99, 36.88], [4.89, 0.35, 35.9], [1.33, 0.28, 36.0], [3.17, 2.08, 35.02], [6.62, 0.32, 33.83], [4.65, 16.04, 33.4], [1.41, 15.79, 33.55], [2.72, 0.18, 32.41], [6.63, 2.06, 42.75], [5.08, 3.8, 41.52], [1.16, 3.8, 41.52], [3.12, 5.54, 41.04], [6.63, 3.8, 39.65], [4.84, 5.53, 38.91], [1.41, 5.54, 38.91], [3.13, 3.8, 37.96], [6.63, 2.05, 36.86], [4.91, 3.85, 36.05], [1.34, 3.73, 35.83], [3.09, 5.55, 35.27], [6.52, 3.76, 33.85], [4.68, 1.7, 32.82], [1.54, 2.42, 32.92], [3.45, 3.98, 32.27], [6.63, 5.54, 42.75], [5.08, 7.28, 41.52], [1.16, 7.28, 41.52], [3.12, 9.02, 41.04], [6.63, 7.28, 39.65], [4.84, 9.02, 38.91], [1.41, 9.02, 38.91], [3.13, 7.28, 37.96], [6.74, 5.53, 36.88], [4.97, 7.14, 35.98], [1.4, 7.49, 35.98], [3.41, 9.03, 35.1], [6.77, 7.31, 33.88], [4.79, 5.78, 33.52], [1.53, 5.36, 33.42], [2.97, 7.22, 32.27]], "relaxed_positions_A": [[5.9, 5.91, 7.65], [2.4, 7.14, 7.65], [4.57, 0.25, 8.09], [1.06, 4.1, 8.09], [6.73, 4.93, 8.6], [3.23, 8.12, 8.6], [1.51, 2.36, 8.71], [5.02, 1.99, 8.71], [3.51, 5.18, 8.37], [7.01, 7.87, 8.37], [6.87, 1.62, 8.19], [3.36, 2.73, 8.19], [2.15, 0.52, 9.2], [5.65, 3.83, 9.2], [0.36, 5.93, 9.76], [3.87, 7.13, 9.76], [1.32, 2.75, 10.5], [4.83, 1.6, 10.5], [6.68, 8.39, 10.92], [3.18, 4.66, 10.92], [1.95, 7.14, 11.63], [5.45, 5.91, 11.63], [5.48, 3.68, 11.6], [1.98, 0.67, 11.6], [0.22, 6.54, 11.55], [3.73, 6.51, 11.55], [1.99, 3.8, 11.61], [5.49, 0.56, 11.61], [4.27, 8.37, 12.21], [0.76, 4.68, 12.21], [2.6, 2.75, 12.69], [6.11, 1.6, 12.69], [3.49, 5.95, 13.47], [6.99, 7.1, 13.47], [1.84, 0.33, 13.96], [5.34, 4.02, 13.96], [4.14, 4.95, 14.58], [0.64, 8.11, 14.58], [5.89, 2.17, 14.58], [2.38, 2.18, 14.58], [0.62, 5.05, 14.58], [4.13, 8.0, 14.58], [4.14, 1.56, 14.59], [0.63, 2.79, 14.59], [6.45, 0.33, 15.2], [2.94, 4.02, 15.2], [4.8, 5.95, 15.68], [1.3, 7.1, 15.68], [5.68, 2.75, 16.47], [2.17, 1.6, 16.47], [4.03, 8.37, 16.96], [0.53, 4.68, 16.96], [6.34, 7.15, 17.57], [2.84, 5.91, 17.57], [2.85, 3.65, 17.58], [6.36, 0.7, 17.58], [4.6, 6.53, 17.58], [1.09, 6.52, 17.58], [6.34, 3.76, 17.58], [2.83, 0.59, 17.58], [1.64, 8.37, 18.2], [5.14, 4.68, 18.2], [6.99, 2.75, 18.69], [3.49, 1.6, 18.69], [0.87, 5.95, 19.46], [4.37, 7.1, 19.46], [6.23, 0.33, 19.95], [2.72, 4.02, 19.95], [1.52, 4.95, 20.57], [5.03, 8.11, 20.57], [3.27, 2.17, 20.58], [6.77, 2.18, 20.58], [5.01, 5.05, 20.58], [1.51, 8.0, 20.58], [1.52, 1.56, 20.58], [5.02, 2.79, 20.58], [3.83, 0.33, 21.19], [0.32, 4.02, 21.19], [2.18, 5.95, 21.68], [5.69, 7.1, 21.68], [3.06, 2.75, 22.47], [6.57, 1.6, 22.47], [1.41, 8.37, 22.95], [4.92, 4.68, 22.95], [3.72, 7.15, 23.57], [0.22, 5.91, 23.57], [0.23, 3.65, 23.57], [3.74, 0.7, 23.57], [1.98, 6.53, 23.57], [5.48, 6.52, 23.57], [3.72, 3.76, 23.57], [0.21, 0.59, 23.57], [6.03, 8.37, 24.19], [2.52, 4.68, 24.19], [4.37, 2.75, 24.68], [0.87, 1.6, 24.68], [5.26, 5.98, 25.45], [1.76, 7.13, 25.45], [3.59, 0.29, 26.08], [0.06, 3.99, 25.93], [5.88, 4.92, 26.51], [2.4, 8.05, 26.64], [0.63, 2.12, 26.6], [4.13, 2.23, 26.59], [2.23, 5.0, 26.57], [5.99, 8.02, 26.47], [5.89, 1.58, 26.53], [2.39, 2.78, 26.55], [1.14, 0.28, 27.22], [4.66, 4.1, 27.2], [6.63, 5.92, 27.6], [2.82, 6.88, 27.72], [0.5, 2.69, 28.48], [4.08, 1.82, 28.48], [5.71, 8.21, 28.74], [2.19, 4.63, 29.29], [0.87, 7.06, 29.99], [4.51, 6.08, 29.86], [4.49, 3.74, 29.62], [0.91, 0.68, 29.68], [6.29, 6.4, 29.36], [2.74, 6.62, 29.63], [0.91, 3.68, 29.72], [4.52, 0.68, 29.54], [3.12, 8.53, 29.64], [6.63, 4.62, 30.04], [1.12, 2.62, 30.94], [5.06, 1.51, 30.84], [5.9, 14.61, 7.65], [2.4, 15.84, 7.65], [4.57, 8.95, 8.09], [1.06, 12.8, 8.09], [6.73, 13.64, 8.6], [3.23, 16.82, 8.6], [1.51, 11.07, 8.71], [5.02, 10.69, 8.71], [3.51, 13.88, 8.37], [7.01, 16.58, 8.37], [6.87, 10.32, 8.19], [3.36, 11.44, 8.19], [2.15, 9.22, 9.2], [5.65, 12.54, 9.2], [0.36, 14.63, 9.76], [3.87, 15.83, 9.76], [1.32, 11.46, 10.5], [4.83, 10.3, 10.5], [6.68, 17.09, 10.92], [3.18, 13.36, 10.92], [1.95, 15.84, 11.63], [5.45, 14.61, 11.63], [5.48, 12.38, 11.6], [1.98, 9.37, 11.6], [0.22, 15.24, 11.55], [3.73, 15.21, 11.55], [1.99, 12.5, 11.61], [5.49, 9.26, 11.61], [4.27, 17.08, 12.21], [0.76, 13.38, 12.21], [2.6, 11.45, 12.69], [6.11, 10.3, 12.69], [3.49, 14.66, 13.47], [6.99, 15.8, 13.47], [1.84, 9.04, 13.96], [5.34, 12.72, 13.96], [4.14, 13.65, 14.58], [0.64, 16.81, 14.58], [5.89, 10.87, 14.58], [2.38, 10.88, 14.58], [0.62, 13.76, 14.58], [4.13, 16.7, 14.58], [4.14, 10.26, 14.59], [0.63, 11.5, 14.59], [6.45, 9.03, 15.2], [2.94, 12.72, 15.2], [4.8, 14.65, 15.68], [1.3, 15.8, 15.68], [5.68, 11.45, 16.47], [2.17, 10.3, 16.47], [4.03, 17.07, 16.96], [0.53, 13.38, 16.96], [6.34, 15.85, 17.57], [2.84, 14.61, 17.57], [2.85, 12.35, 17.58], [6.36, 9.41, 17.58], [4.6, 15.23, 17.58], [1.09, 15.22, 17.58], [6.34, 12.46, 17.58], [2.83, 9.3, 17.58], [1.64, 17.07, 18.2], [5.14, 13.39, 18.2], [6.99, 11.45, 18.69], [3.49, 10.3, 18.69], [0.87, 14.66, 19.46], [4.37, 15.8, 19.46], [6.23, 9.04, 19.95], [2.72, 12.72, 19.95], [1.52, 13.65, 20.57], [5.03, 16.81, 20.57], [3.27, 10.87, 20.58], [6.77, 10.88, 20.58], [5.01, 13.76, 20.58], [1.51, 16.7, 20.58], [1.52, 10.26, 20.58], [5.02, 11.5, 20.58], [3.83, 9.03, 21.19], [0.32, 12.72, 21.19], [2.18, 14.65, 21.68], [5.69, 15.8, 21.68], [3.06, 11.45, 22.47], [6.57, 10.3, 22.47], [1.41, 17.07, 22.95], [4.92, 13.38, 22.95], [3.72, 15.85, 23.57], [0.22, 14.61, 23.57], [0.23, 12.35, 23.57], [3.74, 9.41, 23.57], [1.98, 15.23, 23.57], [5.48, 15.22, 23.57], [3.72, 12.46, 23.57], [0.21, 9.3, 23.57], [6.03, 17.07, 24.19], [2.52, 13.39, 24.19], [4.37, 11.45, 24.68], [0.87, 10.3, 24.68], [5.23, 14.65, 25.43], [1.72, 15.81, 25.42], [3.66, 8.97, 26.18], [0.14, 12.74, 26.04], [5.91, 13.67, 26.54], [2.33, 16.77, 26.58], [0.71, 10.82, 26.62], [4.25, 10.89, 26.67], [2.36, 13.69, 26.53], [5.84, 16.77, 26.49], [5.97, 10.27, 26.53], [2.47, 11.44, 26.67], [1.19, 8.98, 27.25], [4.71, 12.81, 27.24], [6.56, 14.82, 27.54], [2.81, 15.63, 27.66], [0.58, 11.3, 28.58], [4.41, 10.53, 28.71], [5.76, 17.14, 28.98], [2.12, 13.4, 29.12], [0.87, 15.78, 30.07], [4.49, 14.9, 29.73], [4.31, 12.56, 29.64], [0.86, 9.33, 29.69], [6.27, 15.21, 29.33], [2.7, 15.36, 29.55], [0.83, 12.51, 29.63], [4.63, 9.15, 29.55], [3.15, 17.22, 29.69], [6.47, 13.37, 29.74], [0.94, 11.89, 31.12], [5.43, 9.19, 31.0], [6.62, 9.03, 42.81], [5.08, 10.77, 41.58], [1.16, 10.77, 41.58], [3.12, 12.51, 41.1], [6.62, 10.76, 39.71], [4.83, 12.5, 38.97], [1.41, 12.5, 38.97], [3.12, 10.76, 38.02], [6.57, 9.03, 36.92], [4.87, 10.98, 35.93], [1.38, 10.55, 35.85], [2.92, 12.5, 35.14], [6.58, 10.73, 33.9], [4.87, 8.89, 32.89], [1.55, 9.19, 33.44], [3.29, 10.76, 32.12], [6.62, 12.51, 42.81], [5.08, 14.25, 41.58], [1.16, 14.25, 41.58], [3.12, 15.99, 41.1], [6.62, 14.24, 39.71], [4.83, 15.98, 38.97], [1.41, 15.98, 38.97], [3.12, 14.24, 38.02], [6.69, 12.49, 36.92], [4.86, 14.08, 35.95], [1.29, 14.37, 35.93], [3.14, 15.95, 35.27], [6.5, 14.2, 33.83], [4.7, 12.46, 33.45], [1.45, 12.3, 32.95], [3.05, 14.25, 32.2], [6.62, 15.99, 42.81], [5.08, 0.32, 41.58], [1.16, 0.33, 41.58], [3.12, 2.07, 41.1], [6.62, 0.32, 39.71], [4.83, 2.06, 38.97], [1.41, 2.06, 38.97], [3.12, 0.32, 38.02], [6.54, 15.98, 36.92], [4.88, 0.31, 35.8], [1.34, 0.25, 36.01], [3.15, 2.08, 35.06], [6.62, 0.32, 33.81], [4.62, 16.15, 33.33], [1.4, 15.79, 33.52], [2.71, 0.22, 32.39], [6.62, 2.07, 42.81], [5.08, 3.81, 41.58], [1.16, 3.81, 41.58], [3.12, 5.55, 41.1], [6.62, 3.8, 39.71], [4.83, 5.54, 38.97], [1.41, 5.54, 38.97], [3.12, 3.8, 38.02], [6.61, 2.06, 36.88], [4.9, 3.89, 36.05], [1.34, 3.78, 35.76], [3.09, 5.57, 35.26], [6.52, 3.78, 33.83], [4.67, 1.68, 32.83], [1.52, 2.44, 32.92], [3.45, 3.94, 32.27], [6.62, 5.55, 42.81], [5.08, 7.29, 41.58], [1.16, 7.29, 41.58], [3.12, 9.03, 41.1], [6.62, 7.28, 39.71], [4.83, 9.02, 38.97], [1.41, 9.02, 38.97], [3.12, 7.28, 38.02], [6.73, 5.55, 36.92], [4.97, 7.15, 35.87], [1.4, 7.46, 35.98], [3.36, 9.03, 35.12], [6.78, 7.3, 33.85], [4.79, 5.78, 33.46], [1.54, 5.3, 33.35], [2.95, 7.22, 32.28]], "largest_force_eV_per_A": 0.04}, "notes_on_the_results": {"warnings": ["The Fermi level has reached r²SCAN's own conduction band, whose carriers hold it back, so the barriers are less sure. The edges are read just behind the relaxed atoms.", "The calculated cell of TiSe differs in shape from its measured one by over 5%, so the fit and the strains may not be the real crystal's."]}, "run_times": ["structure search with the learned potential PET-MAD and D3 (336 atoms): 1,343 s on 16 vCPUs (AMD EPYC).", "r²SCAN+rVV10 potentials and edges of a bulk crystal in our DFT code (32 atoms): 12 s on 16 vCPUs (AMD EPYC).", "HSE06 band edges of a bulk crystal in our DFT code (32 atoms): 13 s on 60 vCPUs (AMD EPYC).", "r²SCAN+rVV10 relaxation of a slab in our DFT code, 5 runs (80 to 336 atoms): 51 to 2,257 s each on 16 vCPUs (AMD EPYC, Intel Xeon).", "r²SCAN+rVV10 single point of a slab in our DFT code, 4 runs (256 to 336 atoms): 216 to 649 s each on 60 vCPUs (AMD EPYC).", "r²SCAN+rVV10 single point of a slab in our DFT code (80 atoms): 172 s on 16 vCPUs (Intel Xeon)."]}